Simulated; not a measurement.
{"formula": "Mg3BN3", "space_group": "P6_3/mmc", "property": "shifts of the vibrations at Γ with pressure", "method": {"name": "harmonic modes at Γ, from force constants by perturbation theory in r²SCAN, in cells with 2% less and more volume, with the shape and atoms relaxed", "program": "The DFT code, with our own scripts for the modes and their slopes", "known_error": "In our tests on 14 insulators without moments, half of 62 measured slopes, all under 10 cm⁻¹ per GPa, were met within 0.4, and nine in ten within 1.1."}, "notes": ["A Grüneisen parameter is −d ln ν/d ln V, and a slope is that times the frequency over the bulk modulus, both at zero pressure and 0 K.", "In our tests, two codes' Grüneisen parameters differed by up to 0.15 for lines above 170 cm⁻¹, and mostly by up to 0.4 for those from 90 to 150, and none under 90 was compared. For a line near 90 cm⁻¹ that pressure softens fast, they were −5.9 and −4.4.", "Polar modes are taken at their transverse frequencies.", "The remaining notes are on the crystal's structure and ground state.", "The gap in r²SCAN is typically 20 to 30% too narrow, by our tests."], "caution": "Some of these results are doubtful; see the notes after them.", "values": {"highest_mode_slope_cm-1_per_GPa": 7.0, "highest_mode_gruneisen_parameter": 0.41, "least_gruneisen_parameter_of_modes_from_50_cm-1": -3.2, "modes": [{"frequency_cm-1": 53, "symmetry": "E2g", "allowed_in": "Raman", "gruneisen_parameter": -3.2, "slope_cm-1_per_GPa": -1.6, "kinetic_energy_and_motion": "Mg 62%, N 38%"}, {"frequency_cm-1": 129, "symmetry": "E2u", "allowed_in": "neither Raman nor infrared", "gruneisen_parameter": 0.2, "slope_cm-1_per_GPa": 0.2, "kinetic_energy_and_motion": "Mg 52%, N 35%"}, {"frequency_cm-1": 150, "symmetry": "E1g", "allowed_in": "Raman", "gruneisen_parameter": -0.4, "slope_cm-1_per_GPa": -0.6, "kinetic_energy_and_motion": "Mg 59%, N 41%"}, {"frequency_cm-1": 180, "symmetry": "B1g", "allowed_in": "neither Raman nor infrared", "gruneisen_parameter": 0.99, "slope_cm-1_per_GPa": 1.6, "kinetic_energy_and_motion": "Mg 85%"}, {"frequency_cm-1": 187, "symmetry": "A2u", "allowed_in": "infrared", "gruneisen_parameter": 1.24, "slope_cm-1_per_GPa": 2.2, "kinetic_energy_and_motion": "Mg 60%, N 30%"}, {"frequency_cm-1": 205, "symmetry": "B2u", "allowed_in": "neither Raman nor infrared", "gruneisen_parameter": 1.46, "slope_cm-1_per_GPa": 2.8, "kinetic_energy_and_motion": "N 49%, Mg 32%, B 20%; shifts BN₂ groups"}, {"frequency_cm-1": 227, "symmetry": "E1u", "allowed_in": "infrared", "gruneisen_parameter": 0.36, "slope_cm-1_per_GPa": 0.8, "kinetic_energy_and_motion": "Mg 58%, N 36%"}, {"frequency_cm-1": 233, "symmetry": "E2g", "allowed_in": "Raman", "gruneisen_parameter": 0.24, "slope_cm-1_per_GPa": 0.5, "kinetic_energy_and_motion": "Mg 62%, N 38%"}, {"frequency_cm-1": 365, "symmetry": "B1g", "allowed_in": "neither Raman nor infrared", "gruneisen_parameter": 0.65, "slope_cm-1_per_GPa": 2.2, "kinetic_energy_and_motion": "Mg 93%"}, {"frequency_cm-1": 379, "symmetry": "E2u", "allowed_in": "neither Raman nor infrared", "gruneisen_parameter": 1.92, "slope_cm-1_per_GPa": 6.8, "kinetic_energy_and_motion": "Mg 47%, B 27%, N 26%; stretches Mg–N"}, {"frequency_cm-1": 381, "symmetry": "E1u", "allowed_in": "infrared", "gruneisen_parameter": 1.9, "slope_cm-1_per_GPa": 6.7, "kinetic_energy_and_motion": "Mg 48%, B 26%, N 25%; stretches Mg–N"}, {"frequency_cm-1": 411, "symmetry": "E1g", "allowed_in": "Raman", "gruneisen_parameter": 2.14, "slope_cm-1_per_GPa": 8.2, "kinetic_energy_and_motion": "N 59%, Mg 41%; turns BN₂ groups"}, {"frequency_cm-1": 412, "symmetry": "E2g", "allowed_in": "Raman", "gruneisen_parameter": 2.13, "slope_cm-1_per_GPa": 8.1, "kinetic_energy_and_motion": "N 58%, Mg 42%; turns BN₂ groups"}, {"frequency_cm-1": 423, "symmetry": "A2u", "allowed_in": "infrared", "gruneisen_parameter": 0.68, "slope_cm-1_per_GPa": 2.7, "kinetic_energy_and_motion": "Mg 70%, N 23%"}, {"frequency_cm-1": 427, "symmetry": "A1g", "allowed_in": "Raman", "gruneisen_parameter": 0.95, "slope_cm-1_per_GPa": 3.8, "kinetic_energy_and_motion": "Mg 99%"}, {"frequency_cm-1": 500, "symmetry": "B2u", "allowed_in": "neither Raman nor infrared", "gruneisen_parameter": 0.69, "slope_cm-1_per_GPa": 3.2, "kinetic_energy_and_motion": "Mg 68%, N 22%"}, {"frequency_cm-1": 575, "symmetry": "E1u", "allowed_in": "infrared", "gruneisen_parameter": 1.71, "slope_cm-1_per_GPa": 9.1, "kinetic_energy_and_motion": "N 66%, Mg 34%; stretches Mg–N"}, {"frequency_cm-1": 575, "symmetry": "E2g", "allowed_in": "Raman", "gruneisen_parameter": 1.71, "slope_cm-1_per_GPa": 9.1, "kinetic_energy_and_motion": "N 66%, Mg 34%; stretches Mg–N"}, {"frequency_cm-1": 613, "symmetry": "E2u", "allowed_in": "neither Raman nor infrared", "gruneisen_parameter": 0.19, "slope_cm-1_per_GPa": 1.1, "kinetic_energy_and_motion": "B 59%, N 39%; bends BN₂ groups"}, {"frequency_cm-1": 613, "symmetry": "E1u", "allowed_in": "infrared", "gruneisen_parameter": 0.19, "slope_cm-1_per_GPa": 1.1, "kinetic_energy_and_motion": "B 59%, N 39%; bends BN₂ groups"}, {"frequency_cm-1": 640, "symmetry": "A2u", "allowed_in": "infrared", "gruneisen_parameter": 1.14, "slope_cm-1_per_GPa": 6.7, "kinetic_energy_and_motion": "N 87%; stretches Mg–N"}, {"frequency_cm-1": 720, "symmetry": "B1g", "allowed_in": "neither Raman nor infrared", "gruneisen_parameter": 1.01, "slope_cm-1_per_GPa": 6.7, "kinetic_energy_and_motion": "N 79%, Mg 21%; stretches Mg–N"}, {"frequency_cm-1": 1072, "symmetry": "A1g", "allowed_in": "Raman", "gruneisen_parameter": 0.37, "slope_cm-1_per_GPa": 3.6, "kinetic_energy_and_motion": "N 99%; stretches B–N symmetrically"}, {"frequency_cm-1": 1072, "symmetry": "B1g", "allowed_in": "neither Raman nor infrared", "gruneisen_parameter": 0.37, "slope_cm-1_per_GPa": 3.6, "kinetic_energy_and_motion": "N 99%; stretches B–N symmetrically"}, {"frequency_cm-1": 1784, "symmetry": "A2u", "allowed_in": "infrared", "gruneisen_parameter": 0.43, "slope_cm-1_per_GPa": 7.2, "kinetic_energy_and_motion": "B 73%, N 27%; stretches B–N antisymmetrically"}, {"frequency_cm-1": 1848, "symmetry": "B2u", "allowed_in": "neither Raman nor infrared", "gruneisen_parameter": 0.41, "slope_cm-1_per_GPa": 7.0, "kinetic_energy_and_motion": "B 71%, N 29%; stretches B–N antisymmetrically"}], "bulk_modulus_GPa": 108, "percent_change_of_axes_for_1_percent_of_volume": {"a": 0.36, "c": 0.27}}, "structure": {"cell": {"a": 3.535, "c": 16.006}, "sites": [["Mg", "2b", 0, 0, 0.25], ["Mg", "4f", "1/3", "2/3", 0.1227], ["B", "2a", 0, 0, 0], ["N", "2c", "1/3", "2/3", 0.25], ["N", "4e", 0, 0, 0.0837]], "relaxed_in": "r²SCAN", "starting_structure": "a measured one from the Crystallography Open Database"}, "ground_state": {"method": "r²SCAN", "program": "dft", "energy_above_hull_meV_per_atom": 16, "magnetic_order": "none"}, "notes_on_the_results": {"notes": ["Its harmonic spectrum, by frozen waves, has a mode of 67i cm⁻¹ at K, so the crystal may distort at 0 K, and all of this is for the undistorted structure.", "The remaining notes are on the crystal's structure and ground state.", "Only estimates put some other structures of this formula higher, so one may still be lower. They rest partly on a stored DFT result in the DFT code's r²SCAN+rVV10, shifted by a fit to the scale of the DFT code's r²SCAN, and partly on a structure that a learned potential relaxed, and DFT didn't."]}, "run_times": {"this_property": ["r²SCAN relaxation in a fixed cell, 5 runs (14 atoms, 363 k-points): from 6 s (1 step) to 8 s (4 steps) on 16 vCPUs (AMD EPYC), summing to 34 s.", "r²SCAN DFPT Γ-point phonons with their ground state, 3 runs (14 atoms, 128 k-points): 17 to 23 s each on 16 vCPUs (AMD EPYC), summing to 61 s.", "Together these used 25 vCPU-minutes."]}}